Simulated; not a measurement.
{"fragment": "SiH2Cl2", "formula": "SiH2Cl2", "covered_by": "F*, 25 in the cell, or 16.3 a nm²", "face": "NbSi₂(10-12)", "about": "Part of a network of reactions for the thermal atomic layer deposition of NbSi2 on itself. The slab was cut from the crystal at rev-vdW-DF2's lattice (a = 4.810, c = 6.607 Å), and is 7.6 Å thick, with its lowest 52% of atoms held and Si outermost. In rev-vdW-DF2 it had the lowest surface energy, by only 1 to 3%, of 24 endings of 6 low-index faces that aren't polar, each in its smallest cell, at chemical potentials midway between those of the film's equilibria with its two neighbouring solids. In rev-vdW-DF2's tests of this slab with Cl, CO and an adatom, a finer k-mesh than the energies' moved an energy of adsorption by up to 0.006 eV (0.5%), a wider cell (where the site was the same) by 0.01 eV (1.0%), and more held layers by 0.03 eV (2.5%), where the percentages are of those energies' mean size.", "method": "Plane-wave PAW DFT in our DFT code. rev-vdW-DF2 made the structures and vibrations, from starts that learned potentials proposed, and r²SCAN+rVV10, optB88-vdW and RPBE are single points on those structures. optB88-vdW is close kin to rev-vdW-DF2, so their agreement shows little. RPBE has no dispersion, so it binds large fragments too weakly, to the slab and to each other. A star marks what is adsorbed. Energies are electronic, with no zero-point energy unless they say so. PET-MAD ran with D3 dispersion. The slab is Nb27Si60, with its lowest 45 atoms held, in a cell of 1.53 nm² by 27.5 Å, with a dipole correction. Its k-mesh is 2×2 shifted for structures and 3×3 shifted for energies, which are extrapolated from a Gaussian smearing of 0.2 eV. Each energy had a search for lower electronic states. rev-vdW-DF2's also tested for a magnet, and the other methods have spin only where it found one. In a bond or a structure the slab's atoms are marked (s) and the layer's (l), and z is from the slab's highest atom under the layer alone. Atoms count as bonded within 1.22 times the sum of their covalent radii plus 0.1 Å, and hollows of different stacking aren't told apart. Wavenumbers are with the slab held still, so by the reduced mass the stretch of a bond to one of its atoms is too low, by up to about half where that atom is much the lighter. The layer is held still too, so the stretch of a heavy atom's bond to one of its light atoms can be several times too low. The layer's copies are spectators, and whatever the equation names is added to them. Every structure has that same count, which stay whole on the slab but are arranged anew, and its energy is taken against the layer alone, as its own search arranged it, which needn't be the lowest way. What is added can squeeze the spectators into the rest of a small cell, which can cost more than on a wide face at this coverage. Only a metal atom that is added, bare or in a complex, may bond to spectators, and not if one of its ligands is their like. Any other bond to one counts as another species, and so as another step. Whether such a layer would form, or last at a process's temperature, isn't tested here.", "the_layer_alone_in_rev-vdW-DF2": {"copies_by_their_bonds": {"F to 1 Si": 13, "F to 1 Nb and 1 Si": 10, "F to 2 Nb and 1 Si": 2}, "copies_under_a_slab_atom": 3, "it_rebuilds_the_face": "It moves atoms of the slab by up to about 1.6 Å."}, "known_errors": ["Against 9 binding energies of H, O and small molecules on Ru, Rh and Ir, derived from measurements, the mean absolute error was 0.33 eV (29% of the mean size) in rev-vdW-DF2, 0.49 (43%) in r²SCAN+rVV10, 0.33 (29%) in optB88-vdW and 0.29 (25%) in RPBE. In rev-vdW-DF2, all of them were too strong. RPBE's error is mostly that of NH₃ and two alkanes, which it binds too weakly or not at all. In rev-vdW-DF2, 7 differences between them of over 0.2 eV (0.61 on average) were 25% off, and 100% had the right sign. So rev-vdW-DF2 missed our pass mark (0.2 eV and 25%, with differences under 50% off and 85% right in sign). Trends between faces are barely tested. No measured case had a halogen, a precursor or a large ligand, or was on Mo or a compound.", "That check is of clean faces. Among spectators only two values were checked, water's binding among O on Ru and CO's barrier to burning among O on Rh (with 0.44 of a layer, against the measured 0.5), and the mean absolute error was 0.18 eV (20% of the mean size) in rev-vdW-DF2, 0.33 (37%) in r²SCAN+rVV10, 0.18 (21%) in optB88-vdW and 0.27 (30%) in RPBE. These are too few for a pass.", "A lower arrangement may exist. A fragment that is no step's reactant has seldom had such a start.", "Of 161 random states and tops on covered faces, a search twice as long from another seed found one lower by over 0.1 eV for 29 (18%), by 1.12 eV at most, and only a higher one for 25. It found one for 1 of the 2 that had none.", "In 14 random cases with no spin in the narrower cells, VASP's r²SCAN+rVV10 gave the saddles' heights over their two ends within 0.008 eV of this program's on average (1.0% of their mean size), and 0.04 eV at worst."], "search": "The learned potential PET-MAD relaxed 112 starts, and then 192 changes to the lowest. The starts brought the free molecule down onto the layer or into a hole in it, or took its poses from the clean face, so a lower form may lie behind a barrier. Some were set aside, as one of the slab's atoms left its site (25 starts); it broke up (16 starts); a spectator rose out of contact with the slab (1 start). Another learned potential relaxed the lowest again. DFT relaxed 6 of the proposed structures. The given state is from one that was taken from the path of a step.", "reaction": "SiH2Cl2(g) → SiH2Cl2*", "its_energy_eV": {"covered": {"rev-vdW-DF2": -0.38, "r²SCAN+rVV10": -0.4, "optB88-vdW": -0.52, "RPBE": 0.27, "range": "0.79 eV, 201% of their mean size (0.14 eV without RPBE)", "signs": "differ, but only by RPBE's"}, "clean": {"rev-vdW-DF2": -0.94, "r²SCAN+rVV10": -0.94, "optB88-vdW": -0.79, "RPBE": -0.02}}, "rise_from_the_clean_face_eV": {"rev-vdW-DF2": 0.56, "r²SCAN+rVV10": 0.53, "optB88-vdW": 0.26, "RPBE": 0.29, "range": "0.30 eV, 73% of their mean size (0.30 eV without RPBE)", "signs": "agree"}, "in_rev-vdW-DF2": {"bonded": "no bond to the slab", "bonded_on_the_clean_face": "Si to 2 Nb and 1 Si; H to 1 Nb (×2)", "bonds_to_the_slab_Å": "none, and the nearest contact is 2.06 Å", "own_bonds_Å": {"Cl1–Si2": 2.03, "Si2–H3": 1.53, "Si2–H4": 1.48, "Si2–Cl5": 2.04}, "bader_charge_e": 0.1, "bader_charges_e": {"Cl1": -0.71, "Si2": 2.74, "H3": -0.62, "H4": -0.6, "Cl5": -0.71}, "work_function_eV": {"the_layer_alone": 6.31, "with_it": 6.04}, "wavenumbers_cm-1": "20 29 43 61 93 169 186 511 580 597 738 857 903 1862 2228", "to_the_nearest_spectators_Å": ["H3–F(l) 2.57", "Si2–F(l) 3.05", "Si2–F(l) 3.14"], "structure_Å": "Cl1 0.00 0.00 3.78; Si2 -0.16 1.50 2.42; H3 -0.06 0.87 1.03; H4 0.91 2.51 2.57; Cl5 -2.00 2.39 2.54; F(l) -1.00 -0.78 -0.69; F(l) 2.62 0.49 1.67; F(l) -0.23 3.08 -0.29"}, "notes": ["SiH2Cl2* is bound differently on the clean face (Si to 2 Nb and 1 Si; H to 1 Nb (×2)), so the two faces' values are of unlike states."], "doubts": ["Some of these results are doubtful; see the notes after them."], "notes_on_the_results": {"doubts": ["SiH2Cl2*, with the layer, moves an atom of the slab by about 1.95 Å, so it doesn't simply lie on the face as that was cut.", "On PET-MAD 25 of 112 starts of SiH2Cl2* broke up, so it may split where it reaches the slab, as most of those starts put it in a ready hole in the layer. Its state is only the lowest that stayed whole.", "In rev-vdW-DF2 1 of 3 starts of SiH2Cl2* on the clean face didn't stay as they were. The lowest of those became SiHCl2* + H*, 0.22 eV above the given state, which may be short-lived."]}, "run_times": ["a search for a fragment's layers with the learned potential PET-MAD (123 atoms): 4,929 s on 16 vCPUs (AMD EPYC).", "anneals by molecular dynamics, and relaxations with a learned potential, and not DFT (112 atoms): 161 s on one shared H100.", "relaxations with a learned potential, and not DFT, 2 runs (112 to 117 atoms): 2 to 4 s each on one shared H100.", "rev-vdW-DF2 relaxation of a slab in our DFT code, 11 runs (112 to 117 atoms): 68 to 352 s each on 16 vCPUs (AMD EPYC, Intel Xeon).", "rev-vdW-DF2 single point on a slab in our DFT code, with a search for lower electronic states, 6 runs (112 to 117 atoms): 45 to 522 s each on 16 vCPUs (AMD EPYC, Intel Xeon).", "a search for a fragment's poses with the learned potential PET-MAD (92 atoms): 770 s on 16 vCPUs (AMD EPYC).", "a search for a fragment's poses among spectators with the learned potential PET-MAD (117 atoms): 1,694 s on 16 vCPUs (AMD EPYC).", "r²SCAN+rVV10 single point on a slab in our DFT code, with a search for lower electronic states, 3 runs (112 to 117 atoms): 152 to 309 s each on 16 vCPUs (AMD EPYC, Intel Xeon).", "optB88-vdW single point on a slab in our DFT code, with a search for lower electronic states, 3 runs (112 to 117 atoms): 56 to 113 s each on 16 vCPUs (AMD EPYC, Intel Xeon).", "RPBE single point on a slab in our DFT code, with a search for lower electronic states, 3 runs (112 to 117 atoms): 42 to 123 s each on 16 vCPUs (AMD EPYC, Intel Xeon).", "rev-vdW-DF2 force constants of an adsorbate by finite differences in our DFT code (117 atoms): 653 s on 16 vCPUs (AMD EPYC)."]}